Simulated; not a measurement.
{"formula": "CoSO4", "space_group": "Pnma", "property": "shifts of the vibrations at Γ with pressure", "method": {"name": "harmonic modes at Γ, from force constants by displacements in r²SCAN+U, in cells with 2% less and more volume, with the shape and atoms relaxed, in the same magnetic order", "program": "The DFT code, with our own scripts for the modes and their slopes", "known_error": "We haven't tested a magnet's slopes against measurement, but in 14 insulators without moments, half of 62 measured slopes, all under 10 cm⁻¹ per GPa, were met within 0.4."}, "notes": ["A Grüneisen parameter is −d ln ν/d ln V, and a slope is that times the frequency over the bulk modulus, both at zero pressure and 0 K.", "In our tests, two codes' Grüneisen parameters differed by up to 0.15 for lines above 170 cm⁻¹, and mostly by up to 0.4 for those from 90 to 150, and none under 90 was compared. For a line near 90 cm⁻¹ that pressure softens fast, they were −5.9 and −4.4.", "Polar modes are taken at their transverse frequencies.", "The remaining notes are on the crystal's structure and ground state.", "In our tests on oxides, the gap in r²SCAN with a U missed measured ones by 0.5 eV on average, and was about as often too wide as too narrow.", "r²SCAN+U can choose the wrong magnetic order, or give one to a crystal that really has none."], "caution": "Some of these results are doubtful; see the notes after them.", "values": {"highest_mode_slope_cm-1_per_GPa": 6.1, "highest_mode_gruneisen_parameter": 0.41, "least_gruneisen_parameter_of_modes_from_50_cm-1": -0.9, "modes": [{"frequency_cm-1": 76, "symmetry": "B3u", "allowed_in": "infrared", "gruneisen_parameter": 0.0, "slope_cm-1_per_GPa": 0.0, "kinetic_energy_and_motion": "O 46%, Co 37%, S 16%"}, {"frequency_cm-1": 87, "symmetry": "Au", "allowed_in": "neither Raman nor infrared", "gruneisen_parameter": 4.7, "slope_cm-1_per_GPa": 5.1, "kinetic_energy_and_motion": "Co 89%"}, {"frequency_cm-1": 96, "symmetry": "B2u", "allowed_in": "infrared", "gruneisen_parameter": 5.5, "slope_cm-1_per_GPa": 6.5, "kinetic_energy_and_motion": "Co 97%"}, {"frequency_cm-1": 114, "symmetry": "B3g", "allowed_in": "Raman", "gruneisen_parameter": 1.2, "slope_cm-1_per_GPa": 1.7, "kinetic_energy_and_motion": "O 68%, S 32%; shifts SO₄ groups"}, {"frequency_cm-1": 125, "symmetry": "Au", "allowed_in": "neither Raman nor infrared", "gruneisen_parameter": 1.1, "slope_cm-1_per_GPa": 1.8, "kinetic_energy_and_motion": "Co 71%, O 29%"}, {"frequency_cm-1": 129, "symmetry": "B1u", "allowed_in": "infrared", "gruneisen_parameter": -0.9, "slope_cm-1_per_GPa": -1.5, "kinetic_energy_and_motion": "O 79%, Co 15%; turns SO₄ groups"}, {"frequency_cm-1": 141, "symmetry": "B3u", "allowed_in": "infrared", "gruneisen_parameter": 2.9, "slope_cm-1_per_GPa": 5.0, "kinetic_energy_and_motion": "Co 64%, O 32%"}, {"frequency_cm-1": 147, "symmetry": "Au", "allowed_in": "neither Raman nor infrared", "gruneisen_parameter": 0.8, "slope_cm-1_per_GPa": 1.5, "kinetic_energy_and_motion": "Co 57%, O 39%"}, {"frequency_cm-1": 159, "symmetry": "Ag", "allowed_in": "Raman", "gruneisen_parameter": 2.4, "slope_cm-1_per_GPa": 4.8, "kinetic_energy_and_motion": "O 71%, S 29%; shifts SO₄ groups"}, {"frequency_cm-1": 160, "symmetry": "B1g", "allowed_in": "Raman", "gruneisen_parameter": 0.9, "slope_cm-1_per_GPa": 1.9, "kinetic_energy_and_motion": "O 74%, S 26%; shifts SO₄ groups"}, {"frequency_cm-1": 161, "symmetry": "B2g", "allowed_in": "Raman", "gruneisen_parameter": 1.1, "slope_cm-1_per_GPa": 2.1, "kinetic_energy_and_motion": "O 100%; turns SO₄ groups"}, {"frequency_cm-1": 162, "symmetry": "B2u", "allowed_in": "infrared", "gruneisen_parameter": 0.5, "slope_cm-1_per_GPa": 1.1, "kinetic_energy_and_motion": "Co 59%, O 41%"}, {"frequency_cm-1": 178, "symmetry": "B1u", "allowed_in": "infrared", "gruneisen_parameter": 2.01, "slope_cm-1_per_GPa": 4.4, "kinetic_energy_and_motion": "Co 80%, O 15%"}, {"frequency_cm-1": 182, "symmetry": "Au", "allowed_in": "neither Raman nor infrared", "gruneisen_parameter": 1.66, "slope_cm-1_per_GPa": 3.8, "kinetic_energy_and_motion": "O 65%, S 29%; shifts SO₄ groups"}, {"frequency_cm-1": 190, "symmetry": "B2u", "allowed_in": "infrared", "gruneisen_parameter": 1.44, "slope_cm-1_per_GPa": 3.4, "kinetic_energy_and_motion": "O 58%, Co 36%"}, {"frequency_cm-1": 191, "symmetry": "B1u", "allowed_in": "infrared", "gruneisen_parameter": 0.95, "slope_cm-1_per_GPa": 2.2, "kinetic_energy_and_motion": "O 57%, Co 28%"}, {"frequency_cm-1": 193, "symmetry": "B2g", "allowed_in": "Raman", "gruneisen_parameter": 1.88, "slope_cm-1_per_GPa": 4.5, "kinetic_energy_and_motion": "O 69%, S 31%; shifts SO₄ groups"}, {"frequency_cm-1": 195, "symmetry": "Ag", "allowed_in": "Raman", "gruneisen_parameter": 1.22, "slope_cm-1_per_GPa": 2.9, "kinetic_energy_and_motion": "O 78%, S 22%; shifts SO₄ groups"}, {"frequency_cm-1": 223, "symmetry": "Ag", "allowed_in": "Raman", "gruneisen_parameter": 0.82, "slope_cm-1_per_GPa": 2.3, "kinetic_energy_and_motion": "O 93%; turns SO₄ groups"}, {"frequency_cm-1": 230, "symmetry": "B3u", "allowed_in": "infrared", "gruneisen_parameter": 0.7, "slope_cm-1_per_GPa": 2.0, "kinetic_energy_and_motion": "O 86%; turns SO₄ groups"}, {"frequency_cm-1": 233, "symmetry": "Au", "allowed_in": "neither Raman nor infrared", "gruneisen_parameter": 1.93, "slope_cm-1_per_GPa": 5.6, "kinetic_energy_and_motion": "O 63%, Co 37%"}, {"frequency_cm-1": 234, "symmetry": "B1g", "allowed_in": "Raman", "gruneisen_parameter": 2.41, "slope_cm-1_per_GPa": 7.0, "kinetic_energy_and_motion": "O 99%; turns SO₄ groups"}, {"frequency_cm-1": 235, "symmetry": "B1u", "allowed_in": "infrared", "gruneisen_parameter": 2.45, "slope_cm-1_per_GPa": 7.1, "kinetic_energy_and_motion": "Co 74%, O 23%"}, {"frequency_cm-1": 235, "symmetry": "B2u", "allowed_in": "infrared", "gruneisen_parameter": 1.9, "slope_cm-1_per_GPa": 5.5, "kinetic_energy_and_motion": "O 60%, Co 35%"}, {"frequency_cm-1": 252, "symmetry": "B3g", "allowed_in": "Raman", "gruneisen_parameter": 2.02, "slope_cm-1_per_GPa": 6.3, "kinetic_energy_and_motion": "O 97%; turns SO₄ groups"}, {"frequency_cm-1": 256, "symmetry": "B3u", "allowed_in": "infrared", "gruneisen_parameter": 1.92, "slope_cm-1_per_GPa": 6.1, "kinetic_energy_and_motion": "Co 90%; stretches Co–O"}, {"frequency_cm-1": 257, "symmetry": "B2g", "allowed_in": "Raman", "gruneisen_parameter": 1.1, "slope_cm-1_per_GPa": 3.5, "kinetic_energy_and_motion": "O 67%, S 33%; shifts SO₄ groups"}, {"frequency_cm-1": 277, "symmetry": "B3g", "allowed_in": "Raman", "gruneisen_parameter": 1.63, "slope_cm-1_per_GPa": 5.6, "kinetic_energy_and_motion": "O 100%; turns SO₄ groups"}, {"frequency_cm-1": 314, "symmetry": "B3u", "allowed_in": "infrared", "gruneisen_parameter": 0.58, "slope_cm-1_per_GPa": 2.2, "kinetic_energy_and_motion": "Co 51%, O 40%"}, {"frequency_cm-1": 327, "symmetry": "B1u", "allowed_in": "infrared", "gruneisen_parameter": 0.61, "slope_cm-1_per_GPa": 2.5, "kinetic_energy_and_motion": "Co 54%, O 35%"}, {"frequency_cm-1": 335, "symmetry": "B1g", "allowed_in": "Raman", "gruneisen_parameter": 1.11, "slope_cm-1_per_GPa": 4.6, "kinetic_energy_and_motion": "O 89%; turns SO₄ groups"}, {"frequency_cm-1": 337, "symmetry": "Au", "allowed_in": "neither Raman nor infrared", "gruneisen_parameter": 1.16, "slope_cm-1_per_GPa": 4.8, "kinetic_energy_and_motion": "O 65%, Co 35%; stretches Co–O"}, {"frequency_cm-1": 353, "symmetry": "B2u", "allowed_in": "infrared", "gruneisen_parameter": 1.14, "slope_cm-1_per_GPa": 5.0, "kinetic_energy_and_motion": "O 67%, Co 32%; turns SO₄ groups"}, {"frequency_cm-1": 435, "symmetry": "Ag", "allowed_in": "Raman", "gruneisen_parameter": 0.01, "slope_cm-1_per_GPa": 0.1, "kinetic_energy_and_motion": "O 98%; bends SO₄ groups"}, {"frequency_cm-1": 460, "symmetry": "B2g", "allowed_in": "Raman", "gruneisen_parameter": 0.11, "slope_cm-1_per_GPa": 0.6, "kinetic_energy_and_motion": "O 99%; bends SO₄ groups"}, {"frequency_cm-1": 463, "symmetry": "B3u", "allowed_in": "infrared", "gruneisen_parameter": 0.23, "slope_cm-1_per_GPa": 1.3, "kinetic_energy_and_motion": "O 89%; bends SO₄ groups"}, {"frequency_cm-1": 466, "symmetry": "B1u", "allowed_in": "infrared", "gruneisen_parameter": 0.2, "slope_cm-1_per_GPa": 1.1, "kinetic_energy_and_motion": "O 90%; bends SO₄ groups"}, {"frequency_cm-1": 494, "symmetry": "B1g", "allowed_in": "Raman", "gruneisen_parameter": 0.81, "slope_cm-1_per_GPa": 5.0, "kinetic_energy_and_motion": "O 99%; bends SO₄ groups"}, {"frequency_cm-1": 495, "symmetry": "B2u", "allowed_in": "infrared", "gruneisen_parameter": 0.9, "slope_cm-1_per_GPa": 5.5, "kinetic_energy_and_motion": "O 98%; bends SO₄ groups"}, {"frequency_cm-1": 502, "symmetry": "Au", "allowed_in": "neither Raman nor infrared", "gruneisen_parameter": 0.97, "slope_cm-1_per_GPa": 6.0, "kinetic_energy_and_motion": "O 95%; bends SO₄ groups"}, {"frequency_cm-1": 506, "symmetry": "B3g", "allowed_in": "Raman", "gruneisen_parameter": 0.8, "slope_cm-1_per_GPa": 5.0, "kinetic_energy_and_motion": "O 100%; bends SO₄ groups"}, {"frequency_cm-1": 580, "symmetry": "B2g", "allowed_in": "Raman", "gruneisen_parameter": 0.06, "slope_cm-1_per_GPa": 0.4, "kinetic_energy_and_motion": "O 79%, S 21%; bends SO₄ groups"}, {"frequency_cm-1": 585, "symmetry": "Ag", "allowed_in": "Raman", "gruneisen_parameter": 0.12, "slope_cm-1_per_GPa": 0.9, "kinetic_energy_and_motion": "O 75%, S 25%; bends SO₄ groups"}, {"frequency_cm-1": 587, "symmetry": "B1u", "allowed_in": "infrared", "gruneisen_parameter": 0.15, "slope_cm-1_per_GPa": 1.1, "kinetic_energy_and_motion": "O 76%, S 24%; bends SO₄ groups"}, {"frequency_cm-1": 588, "symmetry": "B3u", "allowed_in": "infrared", "gruneisen_parameter": 0.07, "slope_cm-1_per_GPa": 0.5, "kinetic_energy_and_motion": "O 77%, S 23%; bends SO₄ groups"}, {"frequency_cm-1": 593, "symmetry": "Ag", "allowed_in": "Raman", "gruneisen_parameter": 0.25, "slope_cm-1_per_GPa": 1.8, "kinetic_energy_and_motion": "O 73%, S 27%; bends SO₄ groups"}, {"frequency_cm-1": 597, "symmetry": "B3u", "allowed_in": "infrared", "gruneisen_parameter": 0.31, "slope_cm-1_per_GPa": 2.3, "kinetic_energy_and_motion": "O 70%, S 28%; bends SO₄ groups"}, {"frequency_cm-1": 605, "symmetry": "B1u", "allowed_in": "infrared", "gruneisen_parameter": 0.24, "slope_cm-1_per_GPa": 1.8, "kinetic_energy_and_motion": "O 71%, S 26%; bends SO₄ groups"}, {"frequency_cm-1": 606, "symmetry": "B2g", "allowed_in": "Raman", "gruneisen_parameter": 0.3, "slope_cm-1_per_GPa": 2.2, "kinetic_energy_and_motion": "O 75%, S 25%; bends SO₄ groups"}, {"frequency_cm-1": 674, "symmetry": "B3g", "allowed_in": "Raman", "gruneisen_parameter": 0.25, "slope_cm-1_per_GPa": 2.1, "kinetic_energy_and_motion": "O 76%, S 24%; bends SO₄ groups"}, {"frequency_cm-1": 682, "symmetry": "B2u", "allowed_in": "infrared", "gruneisen_parameter": 0.3, "slope_cm-1_per_GPa": 2.5, "kinetic_energy_and_motion": "O 73%, S 24%; bends SO₄ groups"}, {"frequency_cm-1": 687, "symmetry": "B1g", "allowed_in": "Raman", "gruneisen_parameter": 0.31, "slope_cm-1_per_GPa": 2.6, "kinetic_energy_and_motion": "O 83%, S 17%; bends SO₄ groups"}, {"frequency_cm-1": 695, "symmetry": "Au", "allowed_in": "neither Raman nor infrared", "gruneisen_parameter": 0.31, "slope_cm-1_per_GPa": 2.7, "kinetic_energy_and_motion": "O 78%, S 19%; bends SO₄ groups"}, {"frequency_cm-1": 969, "symmetry": "Ag", "allowed_in": "Raman", "gruneisen_parameter": 0.34, "slope_cm-1_per_GPa": 4.1, "kinetic_energy_and_motion": "O 70%, S 30%; stretches S–O"}, {"frequency_cm-1": 973, "symmetry": "B1u", "allowed_in": "infrared", "gruneisen_parameter": 0.3, "slope_cm-1_per_GPa": 3.6, "kinetic_energy_and_motion": "O 86%; stretches S–O"}, {"frequency_cm-1": 976, "symmetry": "B3u", "allowed_in": "infrared", "gruneisen_parameter": 0.36, "slope_cm-1_per_GPa": 4.3, "kinetic_energy_and_motion": "O 82%, S 18%; stretches S–O"}, {"frequency_cm-1": 979, "symmetry": "B2g", "allowed_in": "Raman", "gruneisen_parameter": 0.28, "slope_cm-1_per_GPa": 3.4, "kinetic_energy_and_motion": "O 93%; stretches S–O"}, {"frequency_cm-1": 1014, "symmetry": "Ag", "allowed_in": "Raman", "gruneisen_parameter": 0.22, "slope_cm-1_per_GPa": 2.7, "kinetic_energy_and_motion": "O 78%, S 22%; stretches S–O"}, {"frequency_cm-1": 1028, "symmetry": "B3u", "allowed_in": "infrared", "gruneisen_parameter": 0.23, "slope_cm-1_per_GPa": 2.9, "kinetic_energy_and_motion": "O 66%, S 34%; stretches S–O antisymmetrically"}, {"frequency_cm-1": 1053, "symmetry": "B1u", "allowed_in": "infrared", "gruneisen_parameter": 0.23, "slope_cm-1_per_GPa": 3.0, "kinetic_energy_and_motion": "O 62%, S 37%; stretches S–O antisymmetrically"}, {"frequency_cm-1": 1085, "symmetry": "B2g", "allowed_in": "Raman", "gruneisen_parameter": 0.25, "slope_cm-1_per_GPa": 3.4, "kinetic_energy_and_motion": "O 58%, S 42%; stretches S–O antisymmetrically"}, {"frequency_cm-1": 1087, "symmetry": "Ag", "allowed_in": "Raman", "gruneisen_parameter": 0.28, "slope_cm-1_per_GPa": 3.8, "kinetic_energy_and_motion": "O 65%, S 35%; stretches S–O antisymmetrically"}, {"frequency_cm-1": 1097, "symmetry": "B1u", "allowed_in": "infrared", "gruneisen_parameter": 0.24, "slope_cm-1_per_GPa": 3.2, "kinetic_energy_and_motion": "O 65%, S 35%; stretches S–O antisymmetrically"}, {"frequency_cm-1": 1119, "symmetry": "B3u", "allowed_in": "infrared", "gruneisen_parameter": 0.24, "slope_cm-1_per_GPa": 3.3, "kinetic_energy_and_motion": "O 63%, S 37%; stretches S–O antisymmetrically"}, {"frequency_cm-1": 1151, "symmetry": "B2u", "allowed_in": "infrared", "gruneisen_parameter": 0.43, "slope_cm-1_per_GPa": 6.1, "kinetic_energy_and_motion": "O 60%, S 40%; stretches S–O antisymmetrically"}, {"frequency_cm-1": 1173, "symmetry": "Au", "allowed_in": "neither Raman nor infrared", "gruneisen_parameter": 0.43, "slope_cm-1_per_GPa": 6.2, "kinetic_energy_and_motion": "O 57%, S 43%; stretches S–O antisymmetrically"}, {"frequency_cm-1": 1179, "symmetry": "B2g", "allowed_in": "Raman", "gruneisen_parameter": 0.31, "slope_cm-1_per_GPa": 4.5, "kinetic_energy_and_motion": "O 60%, S 40%; stretches S–O antisymmetrically"}, {"frequency_cm-1": 1184, "symmetry": "B3g", "allowed_in": "Raman", "gruneisen_parameter": 0.42, "slope_cm-1_per_GPa": 6.1, "kinetic_energy_and_motion": "O 59%, S 41%; stretches S–O antisymmetrically"}, {"frequency_cm-1": 1215, "symmetry": "B1g", "allowed_in": "Raman", "gruneisen_parameter": 0.41, "slope_cm-1_per_GPa": 6.1, "kinetic_energy_and_motion": "O 56%, S 44%; stretches S–O antisymmetrically"}], "bulk_modulus_GPa": 81, "percent_change_of_axes_for_1_percent_of_volume": {"a": 0.11, "b": 0.45, "c": 0.44}}, "structure": {"cell": {"a": 8.637, "b": 6.693, "c": 4.745}, "sites": [["Co", "4a", 0, 0, 0], ["S", "4c", 0.1792, 0.25, 0.4784], ["O", "4c", 0.1259, 0.25, 0.7762], ["O", "4c", 0.3533, 0.25, 0.4621], ["O", "8d", 0.1259, 0.0665, 0.341]], "relaxed_in": "r²SCAN+U (U = 2.3 eV on Co)", "starting_structure": "a measured one from the Crystallography Open Database"}, "ground_state": {"method": "r²SCAN+U", "program": "dft", "energy_above_hull_meV_per_atom": 0, "magnetic_order": "antiferromagnetic"}, "notes_on_the_results": {"notes": ["Those differ slightly, which adds to the error of any difference between the runs, and can by itself fail a check.", "A separate calculation of its harmonic spectrum, by frozen waves, found no imaginary mode at its own wavevectors."]}, "run_times": {"this_property": ["r²SCAN+U relaxation in a fixed cell, 6 runs (24 atoms, 144 k-points, spin-polarised): from 53 s (4 steps) to 89 s (5 steps) on 16 vCPUs (AMD EPYC), summing to 7.0 min.", "r²SCAN+U finite-difference Γ-point phonons with their ground state (24 atoms, 36 k-points, spin-polarised): 7.7 min on 16 vCPUs (AMD EPYC).", "r²SCAN+U finite-difference Γ-point phonons with their ground state, 2 runs (24 atoms, 36 k-points, spin-polarised): 28 to 36 min each on 16 vCPUs (AMD EPYC).", "Together these used 21 vCPU-hours."]}}